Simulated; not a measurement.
{"formula": "Cs2NaBiCl6", "space_group": "Fm-3m", "property": "relaxed structure and ground state", "method": {"name": "r²SCAN-L", "program": "VASP 6.6.1", "in_general": "The crystal is relaxed with density functional theory in VASP, a plane-wave PAW code, using r²SCAN-L, a meta-GGA functional that takes the density's Laplacian in place of the orbitals' kinetic energy, with spin. DFT starts from a learned potential's guess (PET-MAD or PET-OMat) where that lies near the starting structure, and from the starting structure too where the guess goes far. A few collinear magnetic orders are tried wherever a moment survives, and the relaxation keeps the starting symmetry unless such an order lowers it. All this is at 0 K, for perfectly ordered crystals, without zero-point energy, spin–orbit coupling, a Hubbard U or long-range dispersion forces. VASP gives the energies, forces and stresses, and our own optimiser moves the atoms and the cell, with the stress corrected for the finite cutoff. With moments it converges badly in VASP at these settings. In our tests on 16 small magnets a tenth of its runs failed, and only four crystals had a result after four or more hours on 16 CPUs. Four elements that it doesn't take here converged in it to energies that seem too low by over 0.1 eV per atom, and a compound could do the same.", "caveats": ["Spin–orbit coupling, which is left out, may narrow this gap. In our tests on 266 insulators with bismuth, pooled over methods from PBE and r²SCAN to hybrids and G₀W₀, it took 0.45 eV off the gap in the median, and up to 1.7.", "In our tests this functional took one or more elements, which it isn't run on, to energies that seem too low by over 0.1 eV per atom. A compound could do the same."]}, "values": {"volume_Å3_per_atom": 31.72, "density_g_per_cm3": 3.72, "formation_energy_eV_per_atom": -1.828, "band_gap_eV": 4.03, "least_direct_gap_eV": 4.19, "magnetic_order": "none"}, "structure": {"cell": {"a": 10.826}, "sites": [["Cs", "8c", 0.25, 0.25, 0.25], ["Na", "4a", 0, 0, 0], ["Bi", "4b", 0.5, 0.5, 0.5], ["Cl", "24e", 0.2506, 0, 0]], "relaxed_in": "r²SCAN-L", "starting_structure": "a measured one from the Crystallography Open Database", "before_relaxation": {"space_group": "Fm-3m", "cell": {"a": 10.843}, "sites": [["Cs", "8c", 0.25, 0.25, 0.25], ["Na", "4a", 0, 0, 0], ["Bi", "4b", 0.5, 0.5, 0.5], ["Cl", "24e", 0.2523, 0, 0]]}}, "measured": ["Measured at 298 K: a = 10.843 Å (Majher et al., Chemistry of Materials, 2019; COD 4002957). The relaxed volume is 0.5% smaller. In the measured cell, the relaxed fractional coordinates put every atom within 0.02 Å of its measured place."], "notes_on_the_results": {"notes": ["Relaxed Cs₂NaBiCl₆: space group Fm-3m, 10 atoms in the primitive cell, 31.72 Å³ per atom, 3.72 g/cm³", "Neighbours: Cs has 12 Cl at 3.83 Å [CsCl₁₂ cuboctahedron]. Na has 6 Cl at 2.71 Å [NaCl₆ octahedron]. Bi has 6 Cl at 2.70 Å [BiCl₆ octahedron]. Cl has 1 Bi at 2.70 Å, 1 Na at 2.71 Å and 4 Cs at 3.83 Å.", "Formation energy: −1.828 eV per atom, from bcc Cs (space group Im-3m), bcc Na (space group Im-3m), rhombohedral Bi (space group R-3m) and Cl₂ molecules.", "Magnetism: no moments survive from a start with parallel spins.", "Band gap (r²SCAN-L): 4.03 eV, indirect, from W to L. The least direct gap is 4.19 eV, at L. Spin–orbit coupling, which is left out, may narrow this gap. In our tests on 266 insulators with bismuth, pooled over methods from PBE and r²SCAN to hybrids and G₀W₀, it took 0.45 eV off the gap in the median, and up to 1.7."]}, "run_times": {"this_calculation": ["VASP, r²SCAN-L single point, 2 runs (10 atoms): 3.1 min (16 k-points, spin-polarised, light settings) and 7.2 min (4×4×4 k-mesh) on 4 vCPUs (AMD EPYC).", "The learned potential PET-OMat, finite-difference Hessian to precondition DFT's relaxation (10 atoms): 6 s on 4 vCPUs (Intel Xeon).", "VASP, r²SCAN-L relaxation (10 atoms, 16 k-points, 3 steps): 2.8 min on 16 vCPUs (Intel Xeon).", "VASP, r²SCAN-L single point with band energies (10 atoms, 3×3×3 k-mesh, bands at 33 k-points): 4.2 min on 16 vCPUs (AMD EPYC).", "Together these used 2.6 vCPU-hours."]}}